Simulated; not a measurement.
{"formula": "SrNiAuGa2", "space_group": "P4/nmm", "property": "Mössbauer parameters", "of": {"nucleus": "197Au"}, "method": {"name": "r²SCAN", "program": "dft", "known_error": "Those of linear gold(I) were 11 to 38% too small, and those of square-planar gold(III) up to 1.9 mm/s off, most of all where the measured one is near zero."}, "notes": ["Spin–orbit coupling is left out, which can move the gradients at and beside Au. In our tests it moved some heavy elements' by next to nothing, and Bi's in Bi₂Se₃ by over half.", "The line was fitted to shifts from −1.47 to +2.45 mm/s, so one outside that range may be further off."], "values": {"sites": {"Au": {"isomer_shift_mm_per_s": null, "quadrupole_splitting_mm_per_s": -0.44, "Vzz_1e21_V_per_m2": -4.19, "asymmetry": 0, "Vzz_axis": "along c (towards a neighbouring Ga)"}}}, "structure": {"origin_choice": 2, "cell": {"a": 4.338, "c": 10.404}, "sites": [["Sr", "2c", 0.25, 0.25, 0.2347], ["Ni", "2a", 0.75, 0.25, 0], ["Au", "2c", 0.25, 0.25, 0.6447], ["Ga", "2b", 0.75, 0.25, 0.5], ["Ga", "2c", 0.25, 0.25, 0.9031]], "relaxed_in": "r²SCAN", "starting_structure": "a calculated one from the Open Quantum Materials Database"}, "ground_state": {"method": "r²SCAN", "program": "dft", "energy_above_hull_meV_per_atom": 68, "magnetic_order": "none"}, "notes_on_the_results": {"notes": ["The parameters are for atoms at rest. Velocities are for the γ ray of 77.3 keV. The splitting has the sign of eQVzz, for the ground level's tabulated quadrupole moment Q of +547 mb (Stone, IAEA, INDC(NDS)-0833, 2021).", "At Au the isomer shift comes out as +4.98 mm/s.", "By Löwdin's projections in the DFT code, Au's d orbitals hold 9.57 electrons, and dxy + dx²−y² − (dxz + dyz)/2 − dz² is −0.01, with z along the axis of Vzz. These counts move charge from anions to cations, so they compare only between sites with like neighbours, and to about 0.03 electron. A positive imbalance makes Vzz more positive, but uneven p orbitals, which aren't counted, often outweigh it.", "The isomer shift is against a source in Pt, from the density at the nucleus by a straight line that is fitted to the measured shifts of 12 sites. It misses those by nearly a fifth of their range, so the shift isn't given as a value."]}, "run_times": {"this_property": ["r²SCAN single point with electric field gradients (10 atoms, 2,000 k-points): 84 s on 4 vCPUs (Intel Xeon).", "r²SCAN single point with electric field gradients on a coarser k-mesh as a check (10 atoms, 968 k-points): 52 s on 4 vCPUs (Intel Xeon).", "r²SCAN single point (10 atoms, 432 k-points): 30 s on 4 vCPUs (AMD EPYC).", "Together these used 11 vCPU-minutes."]}}